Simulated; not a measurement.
{"material": "I4/mcm Cr₅B₃(001) on Pm-3m TiIr₃(100)", "family": "joints between two conductors", "design": {"substrate": "TiIr3", "film": "Cr5B3", "fit": 1}, "method": "One abrupt interface between two stoichiometric slabs in vacuum, at 0 K, with the film strained to the substrate. Indices are on the axes of each space group's standard setting. Each crystal was relaxed beforehand in r²SCAN+rVV10 in VASP. The learned potential PET-MAD ranked its faces and endings, and with D3 chose the arrangement, and but for magnetic metals and some other magnets set the film's thinning and inner displacements and each slab's far face, which DFT holds as they are. r²SCAN+rVV10 in our DFT code (PAW, 480 eV, dipole correction) relaxed up to 6 Å on each side of the interface, and the same atoms of each slab alone, for up to three pairs of endings. The values are those of the pair with the highest work of separation less the cost of its two cuts, which is the potential's less what the bare slabs gain in DFT.", "check_against_measurements": {"summary": "The works were compared with published values for 30 pairs. The 6 pairs of solid elements, whose values rest on estimated surface energies, were 0.27 J/m² off (root mean square), but the 24 of a metal on a carbide, nitride or boride, mostly measured as liquid drops and then raised by 28% (the median by which the solid metals' calculated surface energies exceed their liquids' measured surface tensions), were 1.3 J/m² too high on average, and their differences hardly beat predicting none (1.15 against 1.26 J/m²). The work functions of 41 faces, nearly all of elements, were 0.31 eV off, and 0.11 eV too low on average. Works between other compounds, and the distance, are unchecked. About a fifth of the library was added after this comparison: most of its magnets, ordered alloys and semimetals, every crystal of over 24 atoms, and those with Pr, Nd or a noble gas.", "properties": {"work of separation": {"bar": "missed, with an error in a change of 1.18 J/m², against a bar of 0.45 and 1.44 for predicting no change", "least_change_taken_as_resolved": "1.45 J/m²"}, "contact potential": {"bar": "missed, with an error in a change of 0.41 eV, against a bar of 0.30 and 0.82 for predicting no change", "least_change_taken_as_resolved": "0.45 eV"}}}, "warnings": ["Nothing tests how far the two crystals would react in time, or whether this interface could be grown. Other faces, endings or oxygen contents can give very different values."], "substrate": {"formula": "TiIr3", "space_group": "Pm-3m", "lattice_lengths_A": [3.841, 3.841, 3.841], "face": "(100)", "cells_in_the_ending": 1, "outer_planes_before_relaxing": "Ir₂, TiIr at 1.9 Å", "on_the_relaxed_bare_face": "each element's outermost atom lies at a depth of 0.0 Å for Ir and 1.8 Å for Ti", "bare_work_function_eV": 5.14}, "film": {"formula": "Cr5B3", "space_group": "I4/mcm", "lattice_lengths_A": [5.404, 5.404, 9.836], "face": "(001)", "cells_in_the_ending": 1, "outer_planes_before_relaxing": "Cr₄, Cr₂B₄ at 1.4 Å, Cr₄ at 2.9 Å", "on_the_relaxed_bare_face": "each element's outermost atom lies at a depth of 0.0 Å for Cr and 1.3 Å for B", "note": "The lattice lengths are the unstrained crystal's, and the bare levels the strained film's.", "bare_work_function_eV": 4.39}, "fit": "1 cell of Cr₅B₃(001) on 2 of TiIr₃(100), with [010] along [011], in 29.5 Å² and 72 atoms; the film is strained by +0.5% and +0.5% in the plane and −0.1% along its normal", "values": {"work_of_separation_J_per_m2": 6.97, "shortest_distance_across_A": 2.43, "contact_potential_eV": -0.75}, "standard_errors": {}, "definitions": {"work_of_separation_J_per_m2": "The energy to part the interface into two relaxed slabs, with the film still strained.", "shortest_distance_across_A": "The shortest distance between an atom of the substrate and one of the film.", "contact_potential_eV": "The film's work function less the substrate's, on the bare faces that join."}, "search": ["the learned potential PET-MAD, with D3's dispersion, relaxed 48 placings of 6 pairs of endings, and has a work of separation of 7.25 J/m² for this one", "TiIr₃ ends, before relaxing and in one cell of its face, in Ir₂, TiIr at 1.9 Å", "Cr₅B₃ ends, before relaxing and in one cell of its face, in Cr₄, Cr₂B₄ at 1.4 Å, Cr₄ at 2.9 Å"], "other_endings": ["in the same DFT with TiIr₃ ending in TiIr, Ir₂ at 1.9 Å, which ranks 0.55 J/m² behind: contact potential −0.70 eV and work of separation 6.44 J/m², with a bare work function of 5.10 eV for TiIr₃ and Cr–Ir nearest across (its joined cell's furthest atom, of Cr, moved 0.09 Å)", "in the same DFT with Cr₅B₃ ending in B, Cr₄ at 1.0 Å, Cr₂B₄ at 2.5 Å (the cut goes through a plane of B₂, and leaves it partly filled, with B), which ranks 1.01 J/m² behind: contact potential −0.22 eV and work of separation 5.99 J/m², with a bare work function of 4.93 eV for Cr₅B₃ and B–Ir nearest across (its joined cell's furthest atom, of Ir, moved 0.66 Å)"], "bonding": "shortest distance across 2.43 Å (Cr–Ir, the film's atom first); contacts within 1.17 times their covalent radii and 0.7 Å of both atoms' shortest: Cr–Ir 54.2 per nm² at 2.43–3.14 Å", "structure": {"cell_A": [[3.841, 3.841, 0.0], [-3.841, 3.841, 0.0], [0.0, 0.0, 38.4]], "symbols": "Ti Ir Ir Ir Ti Ir Ir Ir Ti Ir Ir Ir Ti Ir Ir Ir Ti Ir Ir Ir Ti Ir Ir Ir B B Cr Cr Cr Cr Cr Cr B B B B Cr Cr Cr Cr B B Cr Cr Cr Cr Cr Cr B B B B Cr Cr Cr Cr B B Cr Cr Cr Cr Cr Cr B B B B Cr Cr Cr Cr", "substrate_atoms": 24, "positions_from_the_learned_potential_A": [[-3.84, 3.84, 6.92], [-1.92, 5.76, 6.81], [0.0, 1.92, 8.71], [-1.92, 3.84, 8.71], [3.84, 3.84, 10.69], [-1.92, 5.76, 10.63], [0.0, 1.92, 12.58], [-1.92, 3.84, 12.57], [-3.78, 3.84, 14.47], [1.92, 1.97, 14.51], [-0.0, 1.92, 16.59], [-1.92, 3.84, 16.31], [0.0, 3.84, 6.92], [-1.92, 1.92, 6.81], [0.0, 5.76, 8.71], [1.92, 3.84, 8.71], [-0.0, 3.84, 10.69], [1.92, 5.76, 10.63], [0.0, 5.76, 12.58], [1.92, 3.84, 12.55], [-0.06, 3.84, 14.47], [1.92, 5.71, 14.51], [0.0, 5.76, 16.58], [1.92, 3.84, 16.33], [-0.0, 5.76, 31.59], [-0.0, 1.92, 31.59], [3.31, 3.84, 30.99], [-1.92, 5.23, 30.99], [0.53, 3.84, 30.99], [-1.92, 2.45, 30.99], [-0.0, 1.92, 29.43], [-0.0, 5.76, 29.43], [-1.04, 3.84, 29.58], [-2.81, 3.84, 29.58], [1.92, 4.72, 29.58], [1.92, 2.95, 29.58], [0.6, 3.84, 28.09], [-1.92, 2.52, 28.09], [3.24, 3.84, 28.09], [-1.92, 5.16, 28.09], [-0.0, 1.92, 27.07], [-0.0, 5.76, 27.07], [-0.6, 3.84, 26.05], [1.92, 5.16, 26.05], [-3.24, 3.84, 26.05], [1.92, 2.52, 26.05], [-0.0, 5.76, 24.62], [-0.0, 1.92, 24.62], [2.83, 3.84, 24.62], [1.01, 3.84, 24.62], [-1.92, 4.74, 24.62], [-1.92, 2.93, 24.62], [-3.24, 3.84, 23.18], [1.92, 2.52, 23.18], [-0.6, 3.84, 23.18], [1.92, 5.16, 23.18], [-0.0, 5.76, 22.17], [0.0, 1.92, 22.17], [3.24, 3.84, 21.15], [-1.92, 5.16, 21.15], [0.6, 3.84, 21.15], [-1.92, 2.52, 21.15], [0.0, 1.92, 19.71], [0.0, 5.76, 19.73], [-1.04, 3.84, 19.7], [-2.8, 3.84, 19.7], [1.92, 4.72, 19.71], [1.92, 2.96, 19.71], [0.54, 3.84, 18.3], [-1.93, 2.44, 18.31], [3.3, 3.83, 18.3], [-1.91, 5.24, 18.31]], "relaxed_positions_A": [[-3.84, 3.84, 6.92], [-1.92, 5.76, 6.81], [0.0, 1.92, 8.71], [-1.92, 3.84, 8.71], [3.84, 3.84, 10.69], [-1.92, 5.76, 10.63], [-0.0, 1.92, 12.58], [-1.92, 3.84, 12.58], [-3.8, 3.84, 14.46], [1.92, 1.95, 14.51], [-0.0, 1.92, 16.59], [-1.92, 3.84, 16.31], [0.0, 3.84, 6.92], [-1.92, 1.92, 6.81], [0.0, 5.76, 8.71], [1.92, 3.84, 8.71], [-0.0, 3.84, 10.69], [1.92, 5.76, 10.63], [-0.0, 5.76, 12.58], [1.92, 3.84, 12.55], [-0.04, 3.84, 14.46], [1.92, 5.73, 14.51], [-0.0, 5.76, 16.59], [1.92, 3.84, 16.32], [-0.0, 5.76, 31.61], [-0.0, 1.92, 31.61], [3.31, 3.84, 31.01], [-1.92, 5.23, 31.01], [0.53, 3.84, 31.01], [-1.92, 2.45, 31.01], [-0.0, 1.92, 29.45], [-0.0, 5.76, 29.45], [-1.04, 3.84, 29.6], [-2.81, 3.84, 29.6], [1.92, 4.73, 29.6], [1.92, 2.95, 29.6], [0.6, 3.84, 28.11], [-1.92, 2.52, 28.11], [3.24, 3.84, 28.11], [-1.92, 5.16, 28.11], [-0.0, 1.92, 27.09], [-0.0, 5.76, 27.09], [-0.6, 3.84, 26.07], [1.92, 5.16, 26.07], [-3.24, 3.84, 26.07], [1.92, 2.52, 26.07], [-0.0, 5.76, 24.64], [-0.0, 1.92, 24.64], [2.83, 3.84, 24.64], [1.01, 3.84, 24.64], [-1.92, 4.75, 24.64], [-1.92, 2.93, 24.64], [-3.24, 3.84, 23.2], [1.92, 2.52, 23.2], [-0.6, 3.84, 23.2], [1.92, 5.16, 23.2], [-0.0, 5.76, 22.17], [-0.0, 1.92, 22.17], [3.24, 3.84, 21.16], [-1.92, 5.15, 21.15], [0.6, 3.84, 21.16], [-1.92, 2.53, 21.15], [-0.0, 1.92, 19.73], [-0.0, 5.76, 19.73], [-1.04, 3.84, 19.7], [-2.8, 3.84, 19.7], [1.92, 4.72, 19.72], [1.92, 2.96, 19.72], [0.54, 3.84, 18.33], [-1.92, 2.42, 18.31], [3.3, 3.84, 18.33], [-1.92, 5.26, 18.31]], "largest_force_eV_per_A": 0.025}, "run_times": ["structure search with the learned potential PET-MAD and D3 (72 atoms): 233 s on 16 vCPUs (AMD EPYC).", "r²SCAN+rVV10 relaxation of a slab in our DFT code, 7 runs (24 to 72 atoms): 36 to 253 s each on 16 vCPUs (AMD EPYC).", "r²SCAN+rVV10 single point of a slab in our DFT code, 7 runs (24 to 72 atoms): 24 to 165 s each on 16 vCPUs (AMD EPYC)."]}